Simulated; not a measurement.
{"formula": "V2Mn4Al3C3", "space_group": "C2/c", "property": "altermagnetism and spin splitting", "method": {"name": "r²SCAN", "program": "The DFT code and BoltzTraP2 26.3.1", "known_error": "Its classing of a given order agreed with a second analysis for all 137 antiferromagnets in our tests, and r²SCAN overstated the largest splitting by 40% in the one metal that we set against photoemission (Yang et al., arXiv:2405.12575)."}, "notes": ["These values belong to the calculated collinear order, which may well not be the real one, and another order would have others.", "The remaining notes are on the crystal's structure and ground state.", "r²SCAN can give a metal moments that are too large, or that the real one lacks, and can choose the wrong order."], "values": {"is_altermagnet": true, "largest_spin_moment_within_a_sphere_μB": 2.45, "wave_type": "d", "mean_splitting_in_the_top_1_eV_of_filled_states_eV": 0.049, "mean_splitting_in_the_bottom_1_eV_of_empty_states_eV": 0.05, "largest_splitting_in_those_filled_states_eV": 0.233, "largest_spin_polarisation_of_a_current_percent": null, "is_clearly_below_other_sorts_of_order": false, "best_other_order_less_best_altermagnet_meV_per_magnetic_atom": 2.9}, "structure": {"cell": {"a": 8.645, "b": 5.002, "c": 13.184, "beta": 102.78}, "sites": [["V", "8f", 0.0572, 0.0851, 0.9167], ["Mn", "8f", 0.1127, 0.4185, 0.0886], ["Mn", "8f", 0.2195, 0.4151, 0.4114], ["Al", "4e", 0, 0.5816, 0.25], ["Al", "8f", 0.1672, 0.0836, 0.2503], ["C", "4c", 0.25, 0.25, 0], ["C", "8f", 0.083, 0.2491, 0.5]], "relaxed_in": "r²SCAN", "starting_structure": "a calculated one from the Open Quantum Materials Database"}, "ground_state": {"method": "r²SCAN", "program": "dft", "energy_above_hull_meV_per_atom": 80, "magnetic_order": "antiferromagnetic"}, "notes_on_the_results": {"notes": ["In the calculated order, spins are opposed in all of the Mn1–Mn2 pairs at 2.82 Å and in all at 2.87 Å. An element's sites are numbered as they come in the structure. The real crystal's pattern can be another.", "It is an altermagnet, of d-wave type. No translation or inversion takes one spin's atoms to the other's, but a twofold rotation does. So the two spins' bands are split, with a sign that changes across two surfaces through Γ. Of the orders that were searched, the best that isn't an altermagnet lies 4.4 meV per Mn higher. The two oppose about the same shares of the near pairs of spins, so a list of orders by those shares may show them as one. An order that alternates from cell to cell is no altermagnet. For each of the 5 distinct ways to double the cell, the one that is most like this order was also run, with no atom moved from this order's own relaxed structure. The lowest of those, which alternates across the (001) planes, lies within 4 meV per Mn of it, which is too close to rank. The energy that is given for the best other order counts the lowest of the doubled cells too.", "The splittings leave out spin–orbit coupling, and are between each band and the same band of the other spin at its k-point. A mean splitting is over a mesh of 251 k-points that is skewed to keep off the planes where symmetry allows no splitting. The largest splitting found in the top 1 eV of the filled states is 0.23 eV, between −1.15 and −0.92 eV from the Fermi level, at a point near k = (0.5, 0.25, −0.17). Bands are paired in order of energy, which understates a splitting where they cross. By BoltzTraP2, at 300 K and with one relaxation time for both spins, a current is polarised by 4% at most, which is less than the k-mesh resolves. Here k is in the reciprocal axes of the conventional cell."]}, "run_times": {"this_property": ["r²SCAN single point with band energies (24 atoms, 363 k-points, bands at 125 k-points, spin-polarised): 45 s on 16 vCPUs (AMD EPYC).", "BoltzTraP2, band interpolation and Boltzmann transport for one spin (24 atoms, 11 bands, 386 irreducible k-points): 3 s on 16 vCPUs (Intel Xeon).", "r²SCAN single point, 6 runs (spin-polarised): from 26 s to 2.4 min (both of those: 48 atoms, 96 k-points) on 16 vCPUs, summing to 7.0 min.", "Together these used 2.1 vCPU-hours."]}}